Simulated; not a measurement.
{"formula": "Ca2Pt2Sn", "space_group": "C2/c", "property": "electric field gradients and quadrupole couplings", "method": {"name": "r²SCAN", "program": "dft", "known_error": "These runs use's own PAW data, which differ from the ground state's."}, "notes": ["The gradients are for atoms at rest. Vzz is the tensor's principal value of largest size. A coupling is the size of eQVzz/h, for the isotope's tabulated quadrupole moment Q (Stone, IAEA, INDC(NDS)-0833, 2021).", "Spin–orbit coupling is left out, which can move the gradients at and beside Pt and Sn. In our tests it moved some heavy elements' by next to nothing, and Bi's in Bi₂Se₃ by over half.", "We haven't compared a gradient at Pt with measurement, so the known error doesn't cover it."], "caution": "Some of these results are doubtful; see the notes after them.", "values": {"sites": {"Ca": {"Vzz_1e21_V_per_m2": 2.52, "asymmetry": 0.93, "isotope": "43Ca", "quadrupole_coupling_size_MHz": 2.49, "highest_NQR_line_MHz": 0.484}, "Pt": {"Vzz_1e21_V_per_m2": 31.4, "asymmetry": 0.69, "Vzz_axis": "at 90° to its shortest bond (to Pt)"}, "Sn": {"Vzz_1e21_V_per_m2": -5.33, "asymmetry": 0.29}}}, "structure": {"cell": {"a": 9.958, "b": 5.662, "c": 8.233, "beta": 103.23}, "sites": [["Ca", "8f", 0.1505, 0.1445, 0.1501], ["Pt", "8f", 0.1337, 0.3645, 0.4986], ["Sn", "4e", 0, 0.6466, 0.25]], "relaxed_in": "r²SCAN", "starting_structure": "a calculated one, made by putting other elements into a structure from the Materials Project or the Crystallography Open Database and relaxing it with the learned potential PET-OMat"}, "ground_state": {"method": "r²SCAN", "program": "dft", "energy_above_hull_meV_per_atom": 0, "magnetic_order": "none"}, "notes_on_the_results": {"notes": ["By Löwdin's projections in the DFT code, Pt's d orbitals hold 9.12 electrons, and dxy + dx²−y² − (dxz + dyz)/2 − dz² is −0.16, with z along the axis of Vzz. These counts move charge from anions to cations, so they compare only between sites with like neighbours, and to about 0.03 electron. A positive imbalance makes Vzz more positive, but uneven p orbitals, which aren't counted, often outweigh it.", "The gradient at Pt is what is left of large parts that cancel.", "At Ca and Sn, a coarser mesh of k-points may change the gradient by up to a quarter, or by 0.04 × 10²¹ V/m² where it is small.", "Where the asymmetry is near 1, Vzz's sign and axis say little."]}, "run_times": {"this_property": ["r²SCAN single point with electric field gradients (10 atoms, 1,920 k-points): 1.8 min on 16 vCPUs (Intel Xeon).", "r²SCAN single point with electric field gradients on a coarser k-mesh as a check (10 atoms, 847 k-points): 4.8 min on 4 vCPUs (Intel Xeon).", "r²SCAN single point (10 atoms, 405 k-points): 16 s on 16 vCPUs (AMD EPYC).", "Together these used 52 vCPU-minutes."]}}